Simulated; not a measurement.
{"film": "amorphous In–Ga oxide (In:Ga = 3:1)", "defect": "one F in place of an O", "series": "F atoms in place of O in amorphous In–Ga oxide (In:Ga = 3:1), from site to site", "method": "Plane-wave PAW DFT in our DFT code, at the one k-point (¼, ¼, ¼) and at the film's own fixed lattice. r²SCAN found the structures, with the middle of a smooth cutoff at 330 eV in the searches and then at 540 eV. HSE06, DD-PBE0 and HISS are single points at those structures, at 510 eV. DD-PBE0 has 1/ε∞ = 0.255 of exact exchange, by the film's calculated ε∞, and HISS is a double range-separated hybrid. An even number of electrons was relaxed without spin, and then tested for a lower magnetic state in r²SCAN, but not in the hybrids. \"HSE06, relaxed\" is no single point, but has each structure converged again in HSE06. At each charge DFT relaxed starting structures about the site. Where a first round of those gave a form of the wanted sort, with an even number of electrons, a learned potential proposed more. The lowest form of that sort was taken, which needn't be the lowest in the cell. Where hops were searched, it then settled, step by step, into any lower minimum that it reaches with its charge kept, either over less than 0.2 eV or, if that minimum is no hop away, by a way no higher than its lowest hop. The film wasn't annealed about it. At +1 it's the ion F⁻ at the chosen O's site, or within 2.5 Å of it. At −1, r²SCAN searched for a form that traps two further electrons on metals, of which one lies within 4.2 Å of that site or of the ion. Where there is none, or the level (+1/−1) lies over the conduction edge, it's a shallow donor as far as this search shows, and any such trap is at most metastable. Its starts had the ion at or beside its site, so that form and level are for an ion that has had no time to diffuse away. Parting into a neutral vacancy and a distant ion is often lower, and is estimated apart, where both were calculated. That adds the vacancy's formation energy to that of the added ion that is its cell's lowest in r²SCAN, with no interaction or barrier. Charge 0 wasn't searched, since all three traps of one electron that we tested gave it to the band in a larger cell. A formation energy has the Fermi level at the same method's conduction edge, counts F from ½F₂ and O from ½O₂ at rest, and has Kumagai and Oba's correction for a charge's images. A level (q/q′) is the Fermi level at which those charges' lowest forms tie. Unless they say otherwise, levels are counted from the same method's conduction edge in the perfect cell, with its atoms at rest, so a positive one is in the band. The valence edge is that cell's highest filled level, and a level under it means that the holes would rather be in the band. Two charges' forms may lie at different places, and what is calculated from both then includes the energy of that move. The edges are from a 2×2×2 mesh through Γ. Electrons that spread over more than a quarter of the atoms are the band's, and give no value. Atoms' charges and spins, lengths and harmonic wavenumbers are r²SCAN's, the last with all but the defect's own atoms held. A free energy adds the ideal gases, those atoms' modes and an O₂'s spin states, less the chosen O's three modes for each O of the film that those atoms include or replace, and no other change in the film's vibrations or edges. To see whether the glass itself had relaxed, each of r²SCAN's forms was undone and relaxed, which can miss a gain. A form one hop away wasn't, and may include one. It's the end of a hop that was recorded, and others may end lower. In, Ga and Zn count as bonded to O, F or N within 2.65, 2.35 and 2.5 Å, and to Cl within 0.35 more. Two anions are bonded within 2.1 Å, or 2.3 with Cl. A metal's count of O leaves out an added O₂. Its bond to O is broken or made if it passes that length by 0.15 Å on both sides. Coordinates are in Å from the middle of the defect's anions, or from the O that has most of a lone hole, as are a form's distances to the chosen site and to other forms. The film's change leaves out any atom that is added or taken out, with its bonds.", "film's_making": "The film is modelled by 8 cubic, periodic and stoichiometric cells of 180 atoms, with no surface and no hydrogen of their own. A learned potential cooled each from a melt, at 10 K/ps from 1,900 to 700 K, at no pressure. r²SCAN relaxed the cells to zero pressure, though a cube keeps a shear stress of about 1 GPa, and aged them: it put a vacancy (neutral, and +2) or a proton at each O, or a hydride beside each metal atom, relaxed, undid that and relaxed again, and kept any form that was over 0.04 eV lower with no O–O or metal–metal bond. A wider search can still find lower ones. A sputtered or ALD film isn't made so, and its structure may differ.", "known_errors": "At 30 sites of ten such defects in three compositions, r²SCAN's search was repeated with up to twice the starts and other random shakes. Of their 55 forms, 51 kept their energy within 0.05 eV. The other four differed by 0.3 to 0.5 eV (20 to 35% of r²SCAN's mean gap), two each way, so a search can miss a lower form. The two that fell were among the five traps beside F or Cl, so the level (+1/−1) may well be too high, there by 0.15 eV. In cells four times as large, relaxed again in r²SCAN at the lower cutoff and with no new search, 55 formation energies moved by 0.13 eV, and 39 levels by 0.12 (root mean squares; both about 9% of that gap). Those of charged added O, of two holes and of two trapped electrons moved by up to 0.5. At the same structures, 16 r²SCAN levels differed in VASP by 0.04 eV, and 47 formation energies by 0.08 (root mean squares; 3 and 6% of that gap). From each method's conduction edge, 27 two-electron levels of added O, and of N, F or Cl in an O's place, lay on average 0.60 eV higher in r²SCAN than in the RPA with G₀W₀'s edge, and 0.42 higher in HSE06 (20 and 14% of G₀W₀'s gap). DD-PBE0's and HISS's differed from the RPA's by 2 and 4% of it (root mean squares).", "lab_check": "No energy or level of this defect in an amorphous film was compared with a measurement, so those and their trends with composition are unchecked. In crystals, the enthalpies of making ZnF₂ and GaF₃ from their metals' oxides and F₂, with O₂ given off, were compared with measured ones, at 298 K and with r²SCAN's harmonic modes. HSE06's were 2.5% off (0.05 eV for each F; a root mean square), within our bar of 0.2 eV, r²SCAN's and DD-PBE0's 3%, and HISS's 6%. In crystalline In₂O₃ and ZnO, r²SCAN's search found no form that traps further electrons. That agrees with measured films of In₂O₃ and (Mg,Zn)O, in which F is a shallow donor, though most of their F gives no carrier. HSE06's gap of amorphous InGaZnO₄ is 21% under measured ones, and DD-PBE0's and HISS's are 8 to 9% over.", "cell": {"atoms": "In54 Ga18 O108", "side_Å": 13.26, "film's_density_g/cm³": 6.51}, "site": "cell 4, site 170 (In3), an O that was chosen at random, apart from its cell's others", "that_O_in_the_perfect_film": {"its_metals_(and_how_many_O_each_has)": "In at 2.06 Å (5 O), In at 2.07 Å (6 O), In at 2.10 Å (6 O)", "Bader_charge_e": -1.27, "electron's_potential_energy_over_the_mean_at_O_eV": 0.54, "atoms_within_3.5_Å_of_it_xyz": "O 0.00 0.00 0.00; In 1.39 -1.15 -1.00; In -1.02 -1.09 1.43; In -1.46 1.36 -0.65; O -2.74 0.11 0.61; O 2.62 -0.21 1.32; O 1.04 -2.77 0.23; O -2.07 -0.16 -2.15; O -0.55 0.56 2.89; O 0.04 2.56 -1.66; O 2.02 0.33 -2.37; O -0.98 2.97 0.93; O -1.96 -2.68 0.09; O 0.45 -2.07 2.72"}, "cell's_gap_eV": {"r²SCAN": 1.29, "HSE06": 2.25, "DD-PBE0": 2.99, "HISS": 3.19, "HSE06, relaxed": 2.3}, "calculated_static_permittivity_in_the_correction": 15.0, "charges": [{"charge": "+1", "starting_structures": "26", "it_is": "a fluoride ion", "its_anions": [{"atom": "F", "its_metals_(and_how_many_O_each_has)": "In at 2.19 Å (6 O), In at 2.21 Å (4 O), In at 2.21 Å (5 O)", "Bader_charge_e": -0.79}], "from_the_chosen_site_Å": 0.08, "film's_change": {"furthest_move": "O by 0.29 Å"}, "atoms_within_3.5_Å_xyz": "F 0.00 0.00 0.00; In -1.06 -1.25 1.45; In 1.43 -1.29 -1.08; In -1.61 1.37 -0.64; O 0.76 -2.64 0.28; O -2.69 0.04 0.63; O 2.50 -0.27 1.26; O -1.98 -0.25 -2.06; O -0.58 0.48 2.82; O -0.03 2.46 -1.62; O 1.96 0.27 -2.31; O -1.07 2.91 0.92; O -2.05 -2.74 0.13", "its_own_atoms'_wavenumbers_cm⁻¹": [380, 323, 209], "formation_energy_eV": {"r²SCAN": -1.72, "HSE06": -1.52, "DD-PBE0": -1.2, "HISS": -1.13, "HSE06, relaxed": -1.48}, "of_which_the_images'_correction_in_r²SCAN_eV": 0.11, "to_add_for_a_free_energy_eV": {"against": "1 bar of F₂ and 0.2 bar of O₂", "100 °C": -0.06, "250 °C": -0.08}}, {"charge": "−1", "starting_structures": "45, of which 39 shared their charge with a band, or had no bond to hold it", "it_is": "a fluoride ion, with two electrons trapped near it", "its_anions": [{"atom": "F", "its_metals_(and_how_many_O_each_has)": "In at 2.24 Å (6 O), In at 2.26 Å (5 O), In at 2.31 Å (5 O)", "Bader_charge_e": -0.8}], "trapped_electrons": {"of_the_highest_filled_level": "In with 4 O has 24% (and gains 0.67 e), In with 5 O has 9% (and gains 0.23 e)", "closest_of_those_metals": "In–In at 3.03 Å, against 3.49 in the perfect film"}, "from_the_chosen_site_Å": 0.63, "film's_change": {"furthest_move": "O by 1.51 Å", "move_over_0.5_Å": "1 O", "bonds_broken": "1 In–O", "bonds_made": "3 In–O"}, "atoms_within_3.5_Å_xyz": "F 0.00 0.00 0.00; In -1.33 -1.50 0.99; In -1.67 1.17 -0.97; In 0.86 -1.41 -1.61; O -0.95 -0.21 -2.40; O -0.92 0.20 2.51; O 2.42 -0.44 1.10; O 0.33 -2.72 -0.16; O -2.87 -0.18 0.16; O -1.29 2.71 0.58; O -0.19 2.40 -2.00; In -0.15 2.23 2.28; In 2.92 1.39 0.20; In 1.27 -0.70 2.95; O 1.53 2.77 0.98; O 1.81 -0.04 -2.78; O 0.11 -2.40 2.36", "its_own_atoms'_wavenumbers_cm⁻¹": [326, 285, 259], "trapped_electrons'_Kohn–Sham_level_from_the_conduction_edge_eV": {"r²SCAN": 0.19, "HSE06": -0.15, "DD-PBE0": -0.78, "HISS": -0.44, "HSE06, relaxed": -0.46}, "formation_energy_eV": {"r²SCAN": 0.57, "HSE06": 0.58, "DD-PBE0": 0.29, "HISS": 0.48, "HSE06, relaxed": 0.47}, "of_which_the_images'_correction_in_r²SCAN_eV": 0.05, "to_add_for_a_free_energy_eV": {"against": "1 bar of F₂ and 0.2 bar of O₂", "100 °C": -0.06}}], "between_the_charges'_forms_in_r²SCAN_Å": {"+1 and −1": 0.6}, "levels_from_the_conduction_edge_eV": {"(+1/−1)": {"r²SCAN": 1.14, "HSE06": 1.05, "DD-PBE0": 0.74, "HISS": 0.81, "HSE06, relaxed": 0.97}}, "stablest_of_these_charges_at_the_conduction_edge,_before_any_hop": {"r²SCAN": "+1", "HSE06": "+1", "DD-PBE0": "+1", "HISS": "+1", "HSE06, relaxed": "+1"}, "those_methods_agree_on_it": true, "formation_energy_of_this_site's_bare_vacancy,_before_any_settling_elsewhere,_by_charge_eV": {"+2": {"r²SCAN": 2.5, "HSE06": 2.55, "DD-PBE0": 3.21, "HISS": 3.66, "HSE06, relaxed": 2.55}, "0": {"r²SCAN": 3.39, "HSE06": 3.2, "DD-PBE0": 3.24, "HISS": 3.74}}, "energy_of_filling_it_from_½F₂,_with_electrons_at_the_conduction_edge_eV": {"from charge 0 to +1": {"r²SCAN": -5.11, "HSE06": -4.72, "DD-PBE0": -4.44, "HISS": -4.87}, "from charge +2 to +1": {"r²SCAN": -4.22, "HSE06": -4.07, "DD-PBE0": -4.41, "HISS": -4.79, "HSE06, relaxed": -4.03}}, "if_it_parts_into_that_vacancy_and_a_distant_ion": {"added_ions_compared_in_this_cell": 2, "formation_energy_of_the_lowest_at_−1_eV": {"r²SCAN": -2.77, "HSE06": -2.6, "DD-PBE0": -2.95, "HISS": -3.22, "HSE06, relaxed": -2.63}, "its_sum_with_the_neutral_vacancy's_eV": {"r²SCAN": 0.63, "HSE06": 0.6, "DD-PBE0": 0.29, "HISS": 0.52}, "that_sum_over_the_searched_form_at_−1_eV": {"r²SCAN": 0.05, "HSE06": 0.02, "DD-PBE0": 0.01, "HISS": 0.03}, "level_(+1/−1)_with_that_sum,_from_the_conduction_edge_eV": {"r²SCAN": 1.17, "HSE06": 1.06, "DD-PBE0": 0.75, "HISS": 0.82}, "note": "The bare vacancy is shallow in r²SCAN, so the band may take its electrons."}, "notes": ["At charge −1, in r²SCAN and HSE06, the highest filled level lies over the conduction edge or within 0.3 eV of it, so in a larger cell the band may take its electrons.", "In r²SCAN, HSE06, DD-PBE0, HISS and relaxed HSE06 it's a shallow donor here, unless the ion can leave its site behind, and this form at −1 is at most metastable."], "note_on_the_runs": "A run of rough relaxations has up to four, with the time of all and the steps of the longest.", "run_times": ["rough r²SCAN relaxations of a search, in our DFT code, 23 runs (180 atoms): 105 to 2,079 s each on 4 vCPUs (AMD EPYC, Intel Xeon).", "relaxations with a learned potential, and not DFT (180 atoms): 7 s on one shared H100.", "r²SCAN relaxation and single point, in our DFT code, 2 runs (180 atoms): 368 to 387 s each on 8 vCPUs (AMD EPYC 9755).", "single points in HSE06, DD-PBE0, HISS, with the search for lower states, in our DFT code, 2 runs (180 atoms): 42 to 43 s each on one H100.", "HSE06 relaxation and single point, in our DFT code, 2 runs (180 atoms): 24 to 47 s each on one H100.", "r²SCAN force constants by finite differences, in our DFT code, 3 runs (180 atoms): 318 to 379 s each on 8 vCPUs (AMD EPYC, AMD EPYC 9755).", "the molecule F₂ in each method, with its modes, in our DFT code (2 atoms): 210 s on 8 vCPUs (AMD EPYC 9755).", "the molecule O₂ in each method, in our DFT code (2 atoms): 43 s on one H200.", "rough r²SCAN relaxations of a search, in our DFT code (180 atoms): 8 s on one H200.", "r²SCAN relaxation and single point, in our DFT code (180 atoms): 12 s on one H200.", "single points in HSE06, DD-PBE0, HISS, with the search for lower states, in our DFT code (180 atoms): 41 s on one H200.", "HSE06 relaxation and single point, in our DFT code (180 atoms): 24 s on one H200.", "single points in r²SCAN, HSE06, DD-PBE0, HISS, with the search for lower states, in our DFT code (180 atoms): 150 s on one H200.", "single points in HSE06, with the search for lower states, in our DFT code (180 atoms): 41 s on one H200."]}